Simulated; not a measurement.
{"formula": "La3ScSe6", "space_group": "Cmc2_1", "property": "effective masses", "method": {"name": "r²SCAN+rVV10 without spin–orbit coupling or phonons, as the bare bands' conductivity masses, averaged over each edge's carriers at 300 K", "program": "The DFT code and BoltzTraP2 26.3.1", "known_error": "In our tests against HSE06 with spin–orbit coupling, r²SCAN's mean masses were 8% off for the electrons of 12 semiconductors and 13% off for the holes of nine, which were mostly too light."}, "notes": ["A carrier's mass is the harmonic mean over directions.", "The distance to the next band is the least at one k-point, among the states within 0.1 eV of the edge.", "Coordinates of k are in the reciprocal axes of the conventional cell.", "The remaining notes are on the crystal's structure and ground state.", "The gap in r²SCAN+rVV10 is typically 20 to 30% too narrow, by our tests."], "caution": "The crystal's structure or ground state is in some doubt; see the notes after the results.", "structure": {"cell": {"a": 11.612, "b": 14.408, "c": 7.164}, "sites": [["La", "4a", 0, 0.0997, 0], ["La", "8b", 0.1846, 0.3991, 0.0815], ["Sc", "4a", 0, 0.3041, 0.6164], ["Se", "4a", 0, 0.2773, 0.2605], ["Se", "4a", 0, 0.465, 0.7783], ["Se", "8b", 0.1626, 0.0273, 0.2901], ["Se", "8b", 0.1662, 0.2345, 0.7977]], "relaxed_in": "r²SCAN+rVV10", "starting_structure": "a calculated one from the Alexandria database"}, "values": {"electron_mass_mₑ": 2.1, "electron_masses_by_direction_mₑ": {"along a": 1.3, "along c": 1.6, "along b": 13}, "electron_density_of_states_mass_mₑ": 3.9, "effective_density_of_conduction_states_at_300_K_per_cm3": 1.9e+20, "conduction_bottom_at": "near k = (0, 0, 0.28)", "distance_to_the_next_conduction_band_eV": 0.03, "hole_mass_mₑ": 2.4, "hole_masses_by_direction_mₑ": {"along c": 1.1, "along a": 3.5, "along b": 11}, "hole_density_of_states_mass_mₑ": 4.6, "effective_density_of_valence_states_at_300_K_per_cm3": 2.4e+20, "valence_top_at": "zone-boundary point k = (0, 1, 0)", "distance_to_the_next_valence_band_eV": 0.0}, "ground_state": {"method": "r²SCAN+rVV10", "program": "dft", "energy_above_hull_meV_per_atom": 103, "magnetic_order": "none"}, "notes_on_the_results": {"notes": ["The remaining notes are on the crystal's structure and ground state.", "The crystal lies 103 meV per atom above another structure of this formula, one built by analogy with a form of Sm₃CrSe₆, in space group Pnnm."]}, "run_times": {"this_property": ["r²SCAN+rVV10 single point with band energies, 6 runs (20 atoms, 16 k-points): from 25 s (bands at 24 k-points) to 6.1 min (bands at 320 k-points) on 16 vCPUs, summing to 19 min.", "BoltzTraP2, band interpolation and Boltzmann transport (20 atoms, 10 bands, 644 irreducible k-points): 12 s on 4 vCPUs (AMD EPYC).", "Together these used 5.2 vCPU-hours."]}}